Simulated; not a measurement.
{"reaction": "NHBr2 → NHBr + Br", "what": "Loss of Br from dibromoamine as a radical, in the gas", "about": "Each species is calculated as one uncharged molecule in vacuum, in its lowest form found, whatever its form in a real solid, liquid or vapour. Molecules are chosen to fill series, and some have never been made.", "series": ["Loss of Br from MHBr2 as a radical, in the gas", "Loss of X from NHX2 as a radical, in the gas", "Loss of Br from NBrₙH₃₋ₙ as a radical, in the gas"], "method": {"program": "The DFT code, in Gaussian basis sets, with all electrons and scalar relativity (X2C).", "structures": "Shapes, conformers and spins were searched with the learned potential OrbMol-v2. The lowest few of each spin were then relaxed in PBE0-D3(BJ), which also gave the harmonic vibrations. That used x2c-TZVPPall on C and H, and the energies' basis on other atoms.", "energies": "Single points on those structures, each with a search for lower electronic states, in x2c-TZVPPall (quadruple zeta from K on) with added diffuse functions, and with no counterpoise correction. Open shells are unrestricted, and so is a singlet where that lowers it. Each species has the spin that is lowest in ωB97M-V, which is the main method. ωB97M(2) is a double hybrid.", "CCSD(T)": "On restricted Hartree–Fock orbitals, in x2c-TZVPPall, plus MP2's change on going to x2c-QZVPPall with added diffuse functions. Hf to Hg instead have cc-pwCVTZ-PP and cc-pwCVQZ-PP, with core potentials. The valence is correlated, with any shells just under it, and the rest is frozen. It isn't extrapolated to a complete basis.", "thermal_terms": "An ideal gas at 1 bar, of rigid rotors with PBE0-D3(BJ)'s unscaled harmonic vibrations. The entropy of modes under about 100 cm⁻¹ is damped by Grimme's formula. Only one conformer counts, so entropies and free energies of floppy molecules are rough. All the methods share these terms, and the spin–orbit shift.", "charges_and_bond_orders": "Intrinsic charges and spin populations come from the DFT code's own form of intrinsic atomic orbitals, and bond orders are Wiberg–Mayer indices in similar orbitals.", "spin_orbit_coupling": "Only degenerate radicals' first-order lowering is counted, from their PBE0 orbitals, or for a free atom from the DFT code's built-in PBE atom."}, "check_against_measurements": "This reaction counts as unchecked, as the check had too few cases like it. On 36 measured main-group bond enthalpies (nearly all to H, halogens or alkyls, and none of them to Ga or In), ωB97M-V is off by a mean of 10 kJ/mol (3.1%), and passes the marks that were set beforehand.", "check_of_the_search": "Of 139 random reactions that were searched again, with 2.5 times the effort and other random starts, 0 of 263 species and 2 of 32 saddles came out over 4 kJ/mol lower. The largest fall in a barrier was 41 kJ/mol (13%). The reaction enthalpies moved by a mean of 0.1 kJ/mol (0.04%). That leaves out 1 whose repeat hadn't ended.", "products_less_reactants": {"enthalpy_at_298_K_kJ_per_mol": {"ωB97M-V": 155.7, "PBE0-D3(BJ)": 156.9, "r²SCAN-D4": 151.7, "ωB97M(2)": 164.4, "CCSD(T)": 161.0}, "agreement": "The 5 values agree on its sign. They span 13 kJ/mol, or 8% of ωB97M-V's.", "its_parts_kJ_per_mol": {"ωB97M-V electronic energy": 177.8, "spin–orbit shift": -15.4, "PBE0-D3(BJ) zero-point energy": -10.6, "heating to 298 K": 4.0}, "PBE0-D3(BJ)_entropy_at_298_K_J_per_mol_K": 130, "ωB97M-V_Gibbs_energy_at_1_bar_kJ_per_mol": {"298 K": 117, "500 K": 91, "700 K": 64}, "D3(BJ)_dispersion's_part_of_PBE0's_value_kJ_per_mol": 5.0}, "the_broken_bond_in_PBE0-D3(BJ)": {"ligand": "Br", "distances_Å": {"N–Br": 1.892}, "bond_order": 0.99, "relaxed_force_constant_N_per_m": 241, "ligand's_intrinsic_charge_e": 0.11, "ligand's_Bader_charge_e": 0.14, "electronic_energy_to_part_the_unrelaxed_fragments_kJ_per_mol": 184, "their_relaxation_afterwards_kJ_per_mol": {"the rest": -5, "the ligand": 0}}, "ceilings_on_the_rate": {"method": "A rough ceiling, as no path was searched: the equilibrium constant, times the rate at which the two products would rejoin if every collision of hard spheres 5 Å across did so, and at most kT/h. A barrier to rejoining, a change of spin or the need to line up makes the real rate lower, perhaps by powers of ten. It's the forward rate alone, in the high-pressure limit, so a small molecule at a reactor's pressure can be far slower, and a surface far faster. The rates aren't checked against measurements, and an error of 10 kJ/mol changes one 8-fold at 300 °C. The methods share their entropies, whose error can be tenfold too, and isn't in the spread.", "200 °C": {"log10_of_the_rate_per_s": {"ωB97M-V": -0.6, "PBE0-D3(BJ)": -0.8, "r²SCAN-D4": -0.2, "ωB97M(2)": -1.6, "CCSD(T)": -1.2}, "spread_across_methods_in_powers_of_ten": 1.4, "in_ωB97M-V": {"set_by": "the products' parting", "ΔH_kJ_per_mol": 156, "log10_of_the_prefactor_of_exp(−ΔH/RT)_per_s": 16.6}}, "300 °C": {"log10_of_the_rate_per_s": {"ωB97M-V": 2.3, "PBE0-D3(BJ)": 2.2, "r²SCAN-D4": 2.7, "ωB97M(2)": 1.6, "CCSD(T)": 1.9}, "spread_across_methods_in_powers_of_ten": 1.2, "in_ωB97M-V": {"set_by": "the products' parting", "ΔH_kJ_per_mol": 156, "log10_of_the_prefactor_of_exp(−ΔH/RT)_per_s": 16.6}}, "400 °C": {"log10_of_the_rate_per_s": {"ωB97M-V": 4.4, "PBE0-D3(BJ)": 4.3, "r²SCAN-D4": 4.7, "ωB97M(2)": 3.8, "CCSD(T)": 4.0}, "spread_across_methods_in_powers_of_ten": 1.0, "in_ωB97M-V": {"set_by": "the products' parting", "ΔH_kJ_per_mol": 156, "log10_of_the_prefactor_of_exp(−ΔH/RT)_per_s": 16.6}}}, "species": [{"species": "NHBr2", "name": "dibromoamine", "formula": "HBr2N", "spin": "singlet", "starts_relaxed": {"by the learned potential": 16, "by DFT, until clearly higher": 3}, "in_PBE0-D3(BJ)": {"bonds_to_the_centre": [{"ligand": "H", "count": 1, "distances_Å": {"N–H": 1.019}, "bond_order": 0.87, "relaxed_force_constant_N_per_m": 674, "ligand's_intrinsic_charge_e": 0.34}, {"ligand": "Br", "count": 2, "distances_Å": {"N–Br": 1.891}, "bond_order": 0.99, "relaxed_force_constant_N_per_m": 241, "ligand's_intrinsic_charge_e": 0.11}], "angles_degrees": {"Br–N–Br": [112], "Br–N–H": [102]}, "centre's_charge_e": {"intrinsic": -0.56, "Bader": -0.69}, "dipole_moment_D": 1.16, "highest_filled_level_eV": -7.58, "orbital_gap_eV": 4.94, "zero_point_energy_kJ_per_mol": 42.3, "entropy_at_298_K_J_per_mol_K": 298, "strongest_harmonic_infrared_bands_[cm⁻¹,km/mol]": [[541, 2], [631, 31], [948, 33], [3498, 41]], "atoms_Å": "N 0.000 0.000 0.000; H 0.836 -0.487 -0.321; Br 0.604 1.791 0.074; Br -0.230 -0.730 1.730"}}, {"species": "NHBr", "name": "bromohydridonitrogen", "formula": "HBrN", "spin": "doublet", "⟨S²⟩_in_ωB97M-V": 0.756, "starts_relaxed": {"by the learned potential": 8, "by DFT, until clearly higher": 3}, "in_PBE0-D3(BJ)": {"bonds_to_the_centre": [{"ligand": "H", "count": 1, "distances_Å": {"N–H": 1.027}, "bond_order": 0.88, "relaxed_force_constant_N_per_m": 644, "ligand's_intrinsic_charge_e": 0.32}, {"ligand": "Br", "count": 1, "distances_Å": {"N–Br": 1.819}, "bond_order": 1.29, "relaxed_force_constant_N_per_m": 323, "ligand's_intrinsic_charge_e": 0.2}], "angles_degrees": {"Br–N–H": [102]}, "centre's_charge_e": {"intrinsic": -0.53, "Bader": -0.57}, "centre's_intrinsic_spin_population": 0.88, "dipole_moment_D": 1.37, "highest_filled_level_eV": -7.86, "orbital_gap_eV": 4.63, "zero_point_energy_kJ_per_mol": 31.7, "entropy_at_298_K_J_per_mol_K": 253, "strongest_harmonic_infrared_bands_[cm⁻¹,km/mol]": [[673, 12], [1210, 20], [3413, 7]], "atoms_Å": "N 0.000 0.000 0.000; H -0.182 0.259 0.977; Br 1.446 -1.093 0.154"}}, {"species": "Br", "name": "bromine atom", "formula": "Br", "smiles": "[Br]", "spin": "doublet", "⟨S²⟩_in_ωB97M-V": 0.752}], "run_times": ["search over shapes, conformers and spins, with the learned potential OrbMol-v2, 2 runs (3 to 4 atoms): 9 to 13 s each on 4 vCPUs (AMD EPYC).", "PBE0-D3(BJ) relaxations and vibrations, in the DFT code, 3 runs (1 to 4 atoms): 7 to 150 s each on 4 vCPUs (AMD EPYC, Intel Xeon).", "single points in four functionals, with PBE0's charges and bond orders, in the DFT code, 3 runs (1 to 4 atoms): 12 to 57 s each on 4 vCPUs (AMD EPYC, Intel Xeon).", "CCSD(T) in a triple-zeta basis, and MP2 in a quadruple-zeta one, in the DFT code (4 atoms): 16 s on 8 vCPUs (AMD EPYC).", "CCSD(T) in a triple-zeta basis, and MP2 in a quadruple-zeta one, in the DFT code, 2 runs (1 to 3 atoms): 4 to 14 s each on 4 vCPUs (AMD EPYC).", "PBE0-D3(BJ) single points of the two unrelaxed fragments, in the DFT code (3 atoms): 6 s on 4 vCPUs (AMD EPYC)."]}